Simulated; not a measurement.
{"formula": "Na2TlNpS4", "space_group": "P2/m", "property": "band gap", "method": {"name": "HSE06, without phonons or spin–orbit coupling", "program": "dft", "known_error": "In our tests HSE06 left no gap in two magnets that are measured to have one of about 1 eV or more."}, "notes": ["The calculation keeps the crystal's symmetry, so it could miss a gap that needs orbitals or charges to order, or atoms to pair.", "The remaining notes are on the crystal's structure and ground state.", "A partly filled 5f shell has several states in r²SCAN, and a calculation can end in one that is up to 0.1 eV per atom above the lowest, with another gap and another ranking of the magnetic orders.", "The ground state's moments on neptunium are the spins alone, without the orbital moments that spin–orbit coupling brings. The real moments on neptunium, and their order, may be quite different, or they may vanish.", "r²SCAN puts the filled 5f levels of neptunium too high and the empty ones too low, so the real gap may be much wider than r²SCAN's.", "r²SCAN can choose the wrong magnetic order, or give one to a crystal that really has none."], "caution": "Some of these results are doubtful; see the notes after them.", "structure": {"cell": {"a": 6.916, "b": 4.058, "c": 7.423, "beta": 110.64}, "sites": [["Na", "1a", 0, 0, 0], ["Na", "1f", 0, 0.5, 0.5], ["Tl", "1e", 0.5, 0.5, 0], ["Np", "1g", 0.5, 0, 0.5], ["S", "2m", 0.2749, 0, 0.7079], ["S", "2n", 0.267, 0.5, 0.2775]], "relaxed_in": "r²SCAN", "starting_structure": "a calculated one from the Alexandria database"}, "values": {"band_gap_eV": 0.0}, "ground_state": {"method": "r²SCAN", "program": "dft", "energy_above_hull_meV_per_atom": 96, "band_gap_eV": 0.19, "band_gap_with_spin_orbit_eV": 0.24, "magnetic_order": "antiferromagnetic"}, "notes_on_the_results": {"notes": ["HSE06 closes the semilocal gap, though in our runs on magnetic salts it nearly always widened so narrow a gap, so its electrons may have settled in another state.", "The bands touch, cross or nearly do, so any gap is under 0.05 eV.", "The band edges aren't followed once the gap has closed, so how far the bands overlap or have crossed is unknown.", "HSE06's state is the lower of two that were found with the d or f orbitals filled differently, by 19 meV per atom.", "The remaining notes are on the crystal's structure and ground state.", "The ground state's band edges weren't searched for again with spin–orbit coupling, so its gap with that may be too wide."]}, "run_times": {"this_property": ["HSE06 single point with band energies, 2 runs (32 atoms, 15 k-points, bands at 8 k-points, spin-polarised): 24 to 28 min each on 32 vCPUs (Intel Xeon).", "PBEsol+U single point, 2 runs (32 atoms, 4 k-points, spin-polarised): 56 s to 2.5 min each on 4 vCPUs (Intel Xeon).", "PBEsol+U search for the lowest filling of the orbitals (32 atoms, 4 k-points, spin-polarised, light settings): 14 min on 4 vCPUs (Intel Xeon).", "Together these used 29 vCPU-hours."]}}